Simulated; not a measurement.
{"title": "Selective deposition: a molecule's loss from a full layer of hexyne [3-hexyne] on hydroxylated monoclinic ZrO₂(-111), with 4.5 bridging OH per nm², by heat", "notation": "A star marks what is bound to the surface. Where an atom or a bond is called the face's, it may be the layer's.", "scope": "Only a few sorts of loss were searched, and “the by-product” is whatever leaves the layer. The molecule's going back as it came isn't among them. A step that takes a proton of the face's was tried only for a molecule with one nearby. No other isomer of what leaves was searched.", "series": [{"series": "Selective deposition: a molecule's loss from a layer of hexyne [3-hexyne] on each surface, by heat", "what_changes": "the surface"}, {"series": "Selective deposition: a molecule's loss from a layer of each inhibitor on hydroxylated monoclinic ZrO₂(-111), with 4.5 bridging OH per nm², by heat", "what_changes": "the inhibitor"}], "method": {"slab": "The slab was cut from the bulk crystal, with 3 trilayers, of which the lowest is held. Water was split on it, at places that were sought with the learned potential PET-MAD and ranked in r²SCAN+rVV10. Its back has the same ending, which is held too. It carries a layer of C₆H₁₁ from hexyne, held by C–O and C–Zr bonds, in place of some of the face's H (hexyne + H* → C₆H₁₁*), with 4 in the cell, or 3.0 per nm². Learned potentials proposed that packing, and it's full by our own criterion. For each sort of loss up to three molecules were tried, from the half that the potential finds better held (or the nearest pairs, for a disulfide), and the easiest is given. A weaker one may go sooner, and the last ones later. For this record DFT relaxed all but the 45 held atoms of the slab's 190 (Zr₃₆C₂₄H₅₂O₇₈), in a periodic cell of 11.97 by 12.18 Å at 114° (1.33 nm²) that is 30 Å high.", "dft": "Plane-wave PAW DFT, with a cutoff of 540 eV (around which the plane waves fade out), the Γ point alone, Gaussian smearing of 0.01 eV and a dipole correction. Each gas is one molecule in a box, at the same cutoff. Structures were converged on r²SCAN+rVV10's own forces, to 0.03 eV/Å unless a doubt says otherwise, by our optimiser, in which a learned potential only chooses the next point. Each energy is then a single point with a search for lower electronic states, magnetic ones included. The values in HSE06-D3(BJ), optB88-vdW, rev-vdW-DF2 and ωB97M-V are such single points on r²SCAN+rVV10's structures, and not those methods' own minima or saddles.", "search_for_reactions": "The sorts of reaction were chosen by rule, from the molecule's groups and the face's sites. Each was searched with the potential PET-MAD (PET-MAD-S 1.6, learned from r²SCAN without spin), with D3(BJ) added, from many conformers at a few sites of each kind, by climbing from half-made bonds and by driving them. DFT followed the likeliest paths of the likeliest sorts, going by their tops and by how firmly their products are held. A product is its own path's, and a lower one may lie at another site. A saddle has a negative curvature in DFT, and was followed down on both sides. No barrier was searched for between the layer and a path's own start. A lower path, or another reaction altogether, may exist.", "warnings": "The optimiser's points go through the program's interface for dynamics, which can warn of a trajectory's energy whenever the search jumps to an unrelated structure. A real change of electronic state at a given structure shows against its single point, and is then listed as a doubt.", "states": "All of these are r²SCAN+rVV10's, unless a key names another method. An atom's number is its place in the cell, and a bonded neighbour is any atom within about 1.3 times the sum of the covalent radii, which at a saddle can be a mere contact. Energies count from the surface before the step, with any arriving gas far away. An imaginary wavenumber is from DFT's curvature along a direction that the optimiser's model gave, so its size is a lower limit. A slab's gap and edges are those of the whole thin slab at its k-points, surface states and underside included, so they aren't the material's own. Where a molecule has no bound empty level, its LUMO is a state of its box. The dipole is the whole cell's, and is positive where its positive end is on top. Lists of vibrations hold the other atoms still, and so can give a smaller imaginary one. Positions are those of the molecule and the atoms that hold it, with the vacuum along +z."}, "known_errors": ["This method's transition states missed our check against measurements: r²SCAN+rVV10 put 18 of 19, mostly of small molecules on silicon and metals, lower against the gas than experiments do, and was off by 0.38 eV on average (76% of their mean size, or 3.7 decades in a rate at 250 °C), and rev-vdW-DF2 by 0.30 eV (59%). A second check judged r²SCAN+rVV10's mean errors by pass marks that we fixed beforehand. Its measurements are mostly of small molecules, and its desorptions mostly of weakly bound ones, near 200 K. The 55 free-energy barriers to desorption from metals were 22% off, mostly too high, which passes, but is no better than guessing one value for all (rev-vdW-DF2 was 30% off, mostly too low, and misses). Without Au and Ag r²SCAN+rVV10's error is 32%, which would miss. The 31 on bare oxides and graphite were 18% off, which passes (rev-vdW-DF2 was 29% off, and misses). The 20 prefactors of desorption were 1.5 decades off, mostly too high, which only just passes, but is no better than guessing one value for all. The 16 free-energy barriers to a first reaction on metals were 26% off, mostly too low, which misses (rev-vdW-DF2 was 26% off, mostly too low, and misses). The 14 free-energy barriers to a layer's decomposition on metals were 51% off, mostly too high, which misses, and is no better than guessing one value for all (rev-vdW-DF2 was 50% off, and misses). The worst was four times too high, in a perfect layer that left its fragments no free site, and 3 more layers gave no value. The 10 chances that a precursor reacts at a collision were 4.2 decades off, too high in 8, which misses, and is no better than guessing one value for all (rev-vdW-DF2 was 4.0 decades off, too high in 8, and misses). About half of those references are our estimates from the dose that saturates a face, whereas the calculation is for its best site. The 12 chances that H₂ or CH₄ reacts at a collision with a metal were 1.6 decades off, too high in 12, which passes (rev-vdW-DF2 was 1.0 decades off, too high in 10, and passes). The 43 full layers' densities were 27% off, which misses. On metals the outcome was right for 42 of 43 molecules that react on heating, and 18 of 27 that leave whole, which misses. Another 5 of its slowest cases hadn't ended. No rate was checked for a precursor of Mo, Ru or Hf, on a native oxide, or for any precursor on a layer.", "Outside the rates, energies are electronic ones, extrapolated to no smearing, with no zero-point, thermal or entropy terms and no spin–orbit coupling. They hold for this slab and coverage, and the slab's size wasn't varied for this case.", "The layer is one small, perfect patch, and its neighbours' rearranging adds noise to every energy. A molecule beside a gap, a step or an earlier loss may go much sooner. One that has made further bonds to the face or to its neighbours, which this layer leaves out, may go much later.", "These are calculated steps on ideal slabs, and no forecast of whether or where a film grows, even where the methods agree. A rule that we built on such steps called 22 of 50 published cases of selective deposition rightly (44%), where always saying “no selectivity” gets 25."], "doubts": ["The C₆H₁₂O that leaves is the enol. The ketone wasn't searched, and may leave sooner."], "reactions": [{"sort": "leaving with a proton of the face's", "equation": "C₆H₁₁O* + H* → C₆H₁₂O", "reacting_bonds": {"where_the_path's_search_began": "with the proton of an OH bonded to two Zr, for the second molecule that was tried", "bonds_to_form": ["H122–O118"], "bonds_to_break": ["O117–H122"], "bonds_free_to_break_or_stay": ["C126–Zr105", "O118–Zr98"]}, "outcome": "One saddle was found on the path.", "values": [{"quantity": "energy of the highest saddle, from the surface before it", "eV": {"r²SCAN+rVV10": 1.27, "HSE06-D3(BJ)": 1.29, "optB88-vdW": 1.13, "rev-vdW-DF2": 1.11, "ωB97M-V": 1.37}, "agreement": "The slab's 5 methods with dispersion agree on the sign, and span 0.26 eV, or 20% of r²SCAN+rVV10's value."}, {"quantity": "reaction energy with all the products on the surface, from the surface before it", "eV": {"r²SCAN+rVV10": 1.13, "HSE06-D3(BJ)": 1.09, "optB88-vdW": 0.96, "rev-vdW-DF2": 0.97, "ωB97M-V": 1.15}, "agreement": "The slab's 5 methods with dispersion agree on the sign, and span 0.19 eV, or 17% of r²SCAN+rVV10's value."}, {"quantity": "reaction energy with the by-product in the gas, from the surface before it", "eV": {"r²SCAN+rVV10": 2.34, "HSE06-D3(BJ)": 2.32, "optB88-vdW": 2.31, "rev-vdW-DF2": 1.99, "ωB97M-V": 2.55}, "agreement": "The slab's 5 methods with dispersion agree on the sign, and span 0.56 eV, or 24% of r²SCAN+rVV10's value."}, {"quantity": "desorption energy of the by-product, which includes the surface's relaxation afterwards, with no barrier searched for", "eV": {"r²SCAN+rVV10": 1.21, "HSE06-D3(BJ)": 1.23, "optB88-vdW": 1.36, "rev-vdW-DF2": 1.02, "ωB97M-V": 1.4}, "agreement": "The slab's 5 methods with dispersion agree on the sign, and span 0.38 eV, or 31% of r²SCAN+rVV10's value."}], "states": [{"state": "the path's start", "is": "a minimum", "energy_eV": 0.0, "lengths_Å": {"H122–O118": 3.59, "O117–H122": 0.97, "C126–Zr105": 2.75, "O118–Zr98": 2.17}}, {"state": "the saddle", "is": "a saddle", "energy_eV": 1.27, "lengths_Å": {"H122–O118": 1.16, "O117–H122": 1.37, "C126–Zr105": 3.27, "O118–Zr98": 2.56}, "angles_deg": {"O117–H122–O118": 162, "Zr98–O118–H122": 125}, "imaginary_wavenumber_per_cm": 847, "bonded_neighbours_Å": {"Zr98": "O109 2.03, O88 2.15, O94 2.15, O85 2.16, O108 2.16, O76 2.18, O118 2.56", "Zr105": "O84 2.01, O110 2.11, O85 2.14, O112 2.16, O115 2.20, O108 2.22", "O117": "Zr91 2.05, Zr103 2.12", "O118": "H122 1.16, C127 1.38, Zr98 2.56", "H122": "O118 1.16, Zr91 2.33", "C126": "H123 1.08, C127 1.34, C125 1.50"}, "bader_charges_e": {"Zr98": 2.65, "Zr105": 2.67, "O117": -1.28, "O118": -1.27, "H122": 0.62, "C126": -0.08}, "gap_eV": {"r²SCAN+rVV10": 2.78, "HSE06-D3(BJ)": 3.64}, "dipole_e_Å": 0.17, "other_bonds_since_the_reactants": "Zr91–H122 formed"}, {"state": "the path's end", "is": "a minimum", "energy_eV": 1.13, "lengths_Å": {"H122–O118": 0.98, "O117–H122": 2.15, "C126–Zr105": 3.37, "O118–Zr98": 2.52}, "bonded_neighbours_Å": {"Zr98": "O109 2.05, O88 2.14, O94 2.14, O108 2.15, O85 2.16, O76 2.18, O118 2.52", "Zr105": "O84 2.01, O110 2.10, O85 2.13, O112 2.18, O115 2.20, O108 2.23", "O117": "Zr91 2.00, Zr103 2.03", "O118": "H122 0.98, C127 1.40, Zr98 2.52", "H122": "O118 0.98", "C126": "H123 1.09, C127 1.33, C125 1.50"}, "bader_charges_e": {"Zr98": 2.66, "Zr105": 2.67, "O117": -1.25, "O118": -1.23, "H122": 0.62, "C126": -0.05}, "gap_eV": {"r²SCAN+rVV10": 2.79, "HSE06-D3(BJ)": 3.65}, "dipole_e_Å": 0.25}, {"state": "the surface after the step", "is": "a minimum", "bonded_neighbours_Å": {"Zr98": "O109 2.06, O108 2.10, O88 2.12, O94 2.12, O76 2.12, O85 2.15", "Zr105": "O84 1.99, O110 2.09, O85 2.13, O112 2.17, O115 2.20, O108 2.23", "O117": "Zr91 1.97, Zr103 1.98"}, "bader_charges_e": {"Zr98": 2.64, "Zr105": 2.67, "O117": -1.21}, "gap_eV": {"r²SCAN+rVV10": 2.68, "HSE06-D3(BJ)": 3.53}, "band_edges_from_the_vacuum_eV": {"r²SCAN+rVV10": {"highest_filled": -4.73, "lowest_empty": -2.05}, "HSE06-D3(BJ)": {"highest_filled": -5.21, "lowest_empty": -1.68}}, "dipole_e_Å": 0.05}, {"state": "the leaving gas", "is": "a molecule of C₆H₁₂O", "lengths_Å": {"H122–O118": 0.96}, "bonded_neighbours_Å": {"O118": "H122 0.96, C127 1.37", "H122": "O118 0.96", "C126": "H123 1.08, C127 1.34, C125 1.50"}, "bader_charges_e": {"O118": -1.15, "H122": 0.57, "C126": -0.02}, "homo_lumo_gap_eV": {"r²SCAN+rVV10": 5.05, "HSE06-D3(BJ)": 5.34}}], "vibrations_at_its_top": {"method": "r²SCAN+rVV10, harmonic, with imaginary wavenumbers written as negative", "moving_atoms": "C6H12O3", "zero_point_energy_less_the_reactants_eV": -0.11, "wavenumbers_per_cm": [3189, 3118, 3110, 3098, 3086, 3079, 3020, 3012, 3006, 2997, 2974, 1679, 1572, 1497, 1496, 1491, 1482, 1471, 1461, 1402, 1394, 1372, 1336, 1303, 1283, 1277, 1258, 1198, 1129, 1090, 1083, 1071, 1055, 999, 949, 859, 840, 804, 777, 725, 656, 559, 531, 515, 501, 474, 387, 363, 335, 314, 284, 273, 247, 216, 162, 153, 117, 98, 78, 74, 63, 42, -829]}, "positions_Å": {"the saddle": "O76 -3.99 9.38 12.08; O84 0.43 10.22 13.18; O85 -2.32 11.08 13.43; O88 -3.17 7.50 13.69; Zr91 -3.46 12.92 14.02; O94 -4.80 11.30 13.86; Zr98 -3.61 9.54 14.22; Zr103 -6.13 14.63 14.79; Zr105 -0.60 11.03 14.70; O108 -1.66 9.11 15.03; O109 -5.49 8.98 14.78; O110 0.79 12.62 14.64; O112 -1.63 12.91 15.04; O115 1.10 10.09 15.75; O117 -4.58 13.46 15.66; O118 -3.73 11.17 16.19; H122 -4.16 12.24 16.14; H123 -1.86 12.68 17.19; C124 0.13 12.49 18.83; C125 -0.95 11.42 18.77; C126 -1.90 11.70 17.63; C127 -2.86 10.86 17.21; C128 -3.16 9.54 17.84; C129 -4.28 9.68 18.86; H130 0.75 12.50 17.93; H131 0.79 12.35 19.70; H132 -0.32 13.48 18.92; H133 -1.49 11.40 19.72; H134 -0.49 10.43 18.66; H135 -3.44 8.81 17.07; H136 -2.26 9.16 18.32; H137 -4.01 10.38 19.65; H138 -4.52 8.71 19.31; H139 -5.19 10.05 18.38", "the surface after the step": "O76 -4.01 9.40 12.09; O84 0.42 10.20 13.15; O85 -2.36 11.06 13.42; O88 -3.16 7.46 13.66; Zr91 -3.55 12.97 14.19; O94 -4.69 11.25 14.50; Zr98 -3.60 9.46 14.17; Zr103 -6.16 14.65 14.81; Zr105 -0.62 11.02 14.64; O108 -1.73 9.14 15.08; O109 -5.50 8.88 14.69; O110 0.75 12.59 14.58; O112 -1.67 12.84 15.17; O115 1.06 10.09 15.73; O117 -4.58 13.79 15.65"}}], "rates": {"about": "Rates are by transition-state theory, from each named method's energies on r²SCAN+rVV10's structures, with a value for each temperature. The spread is the range of the methods' logarithms. rev-vdW-DF2 and optB88-vdW are close kin, so their agreement shows little. Gases are ideal, with their translation, rigid rotation, symmetry number and spin. Calculated vibrations are r²SCAN+rVV10's harmonic ones, of the whole molecule and of the surface's light atoms that it engages. A small imaginary one counts as real, and any under 50 cm⁻¹ is raised to that. Every site is taken to cover 0.2 nm², to match the calculated one, to ignore its neighbours and to trap each molecule that strikes it while it's empty. Desorption follows from that by detailed balance. “At once” marks a constant over kT/h, about 10¹³ s⁻¹, where this theory fails and no spread is given. A reaction's rate is how fast an unreacted site is converted for good, if that were its only reaction. A layer's group that leaves as a molecule counts as lost only once it's in the gas. Tunnelling, other conformers and a weakly bound molecule's free gliding are left out, so the spread isn't the whole error. These are single steps on an ideal face, and not rates of growth.", "celsius": [150, 250, 350, 450], "reactions": [{"equation": "C₆H₁₁O* + H* → C₆H₁₂O", "vibrations": "calculated", "over_its_transition_state": {"log10_prefactor_per_second_at_250_C": 13.4, "arrhenius_activation_energy_eV_at_250_C": {"r²SCAN+rVV10": 1.18, "rev-vdW-DF2": 1.02, "optB88-vdW": 1.04, "HSE06-D3(BJ)": 1.19, "ωB97M-V": 1.28}, "log10_rate_constant_per_second": {"r²SCAN+rVV10": [-0.6, 2.1, 3.9, 5.2], "rev-vdW-DF2": [1.3, 3.6, 5.2, 6.3], "optB88-vdW": [1.1, 3.4, 5.0, 6.2], "HSE06-D3(BJ)": [-0.8, 1.9, 3.8, 5.1], "ωB97M-V": [-1.8, 1.1, 3.1, 4.5], "spread": [3.1, 2.5, 2.1, 1.8]}}, "log10_reverse_rate_constant_per_second": {"r²SCAN+rVV10": [12.5, 12.5, 12.6, 12.6], "rev-vdW-DF2": [12.5, 12.5, 12.6, 12.6], "optB88-vdW": [12.2, 12.3, 12.4, 12.4], "HSE06-D3(BJ)": [11.8, 12.0, 12.1, 12.2], "ωB97M-V": [11.6, 11.8, 12.0, 12.1], "spread": [0.9, 0.7, 0.6, 0.5]}, "desorption_of_its_by_product": {"log10_prefactor_per_second_at_250_C": 18.5, "arrhenius_activation_energy_eV_at_250_C": {"r²SCAN+rVV10": 1.11, "rev-vdW-DF2": 0.92, "optB88-vdW": 1.25, "HSE06-D3(BJ)": 1.13, "ωB97M-V": 1.3}, "log10_rate_constant_per_second": {"r²SCAN+rVV10": [5.2, 7.8, 9.5, 10.7], "rev-vdW-DF2": [7.5, 9.6, 11.0, 12.0], "optB88-vdW": [3.5, 6.4, 8.3, 9.7], "HSE06-D3(BJ)": [5.0, 7.6, 9.3, 10.6], "ωB97M-V": [3.0, 6.0, 8.0, 9.4], "spread": [4.5, 3.6, 3.0, 2.6]}}, "log10_rate_per_site_per_second": {"r²SCAN+rVV10": [-7.9, -2.7, 0.8, 3.3], "rev-vdW-DF2": [-3.7, 0.7, 3.6, 5.6], "optB88-vdW": [-7.5, -2.4, 1.0, 3.5], "HSE06-D3(BJ)": [-7.6, -2.5, 1.0, 3.4], "ωB97M-V": [-10.4, -4.8, -0.9, 1.8], "spread": [6.7, 5.5, 4.5, 3.8]}}]}, "notes_on_the_results": {"doubts": ["Every OH bridges two Zr, whereas half of those on the like face of HfO₂ are terminal, so the two differ in their sites as well as their cation.", "The step C₆H₁₁O* + H* → C₆H₁₂O uses up a cell's 2 remaining acidic H, so by itself it can take at most 2 of its 4 molecules, and only thins the layer."]}, "run_times": ["r²SCAN+rVV10 relaxation, with the learned potential PET-MAD choosing the steps, 2 runs (171 to 190 atoms): 68 to 110 s each on 16 vCPUs (AMD EPYC).", "r²SCAN+rVV10 single point, with a search for lower electronic states, 7 runs (171 to 190 atoms): 194 to 364 s each on 16 vCPUs (AMD EPYC, Intel Xeon).", "search for the step's paths with the learned potential PET-MAD and D3(BJ) (190 atoms): 3,094 s on 32 vCPUs (Intel Xeon).", "r²SCAN+rVV10 search for saddles and their ends in the DFT code, with the learned potential PET-MAD choosing the steps (190 atoms): 2,161 s on 16 vCPUs (Intel Xeon).", "r²SCAN+rVV10 relaxation of a molecule in the DFT code, with the learned potential PET-MAD choosing the steps (19 atoms): 102 s on 8 vCPUs (Intel Xeon).", "r²SCAN+rVV10 single point of a molecule in the DFT code, with a search for lower electronic states (19 atoms): 232 s on 8 vCPUs (Intel Xeon).", "rev-vdW-DF2 single point of a molecule in the DFT code, with a search for lower electronic states (19 atoms): 95 s on 8 vCPUs (Intel Xeon).", "optB88-vdW single point of a molecule in the DFT code, with a search for lower electronic states (19 atoms): 101 s on 8 vCPUs (Intel Xeon).", "HSE06-D3(BJ) single point of a molecule in the DFT code, with a search for lower electronic states (19 atoms): 75 s on 16 vCPUs (Intel Xeon).", "ωB97M-V single point of a molecule in the DFT code, with a search for lower electronic states (19 atoms): 78 s on 16 vCPUs (AMD EPYC).", "rev-vdW-DF2 single point, with a search for lower electronic states (190 atoms): 66 s on 16 vCPUs (AMD EPYC).", "optB88-vdW single point, with a search for lower electronic states (190 atoms): 65 s on 16 vCPUs (AMD EPYC).", "HSE06-D3(BJ) single point, with a search for lower electronic states (190 atoms): 1,671 s on 16 vCPUs (Intel Xeon).", "ωB97M-V single point, with a search for lower electronic states (190 atoms): 1,796 s on 16 vCPUs (AMD EPYC).", "rev-vdW-DF2 single points on 3 structures in the DFT code, with a search for lower electronic states (190 atoms): 263 s on 16 vCPUs (Intel Xeon).", "optB88-vdW single points on 3 structures in the DFT code, with a search for lower electronic states (190 atoms): 216 s on 16 vCPUs (Intel Xeon).", "HSE06-D3(BJ) single points on 3 structures in the DFT code, with a search for lower electronic states (190 atoms): 1,289 s on 16 vCPUs (AMD EPYC).", "ωB97M-V single points on 3 structures in the DFT code, with a search for lower electronic states (190 atoms): 5,322 s on 16 vCPUs (AMD EPYC).", "r²SCAN+rVV10 force constants by finite differences in the DFT code, 9 runs (171 to 190 atoms): 93 to 2,553 s each on 16 vCPUs (AMD EPYC, Intel Xeon).", "r²SCAN+rVV10 force constants by finite differences in the DFT code (19 atoms): 1,015 s on 8 vCPUs (AMD EPYC)."]}